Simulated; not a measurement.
{"formula": "CoB2O4", "space_group": "C2/c", "property": "electronic permittivity and Born charges", "method": {"name": "HSE06 perturbation theory, with the ions held, on the structure from r²SCAN+U (U = 2.3 eV on Co), in its magnetic order", "program": "dft", "known_error": "In our tests of HSE06 on 15 magnetic insulators, beside four in which it gave no value or didn't finish, the electronic permittivity was typically 6% from the measured one, and no crystal's mean error was much over 10%, except in two compounds of Eu, whose values were 20 and 51% too high."}, "notes": ["The indices and the reflectance, at normal incidence, hold well below the gap and above the vibrations, and the polarisability is by Clausius and Mossotti's relation. A single permittivity is a mean over directions, and the single index and the reflectance follow from the mean electronic permittivity. The principal indices are listed lowest first, and the birefringence is their spread.", "Tensors have x along a and y in the plane of a and b, and a Born tensor is that of the atom at its site's listed position, with a row for each direction of the field. An element's sites are numbered in the structure's order.", "The structure's stability wasn't tested in HSE06.", "The remaining notes are on the crystal's structure and ground state.", "In our tests on oxides, the gap in r²SCAN with a U missed measured ones by 0.5 eV on average, and was about as often too wide as too narrow.", "r²SCAN+U can choose the wrong magnetic order, or give one to a crystal that really has none."], "structure": {"cell": {"a": 9.354, "b": 5.616, "c": 4.429, "beta": 108.42}, "sites": [["Co", "4e", 0, 0.1568, 0.25], ["B", "8f", 0.1865, 0.3922, 0.875], ["O", "8f", 0.139, 0.4131, 0.533], ["O", "8f", 0.1448, 0.1527, 0.9781]], "relaxed_in": "r²SCAN+U (U = 2.3 eV on Co)", "starting_structure": "a calculated one from the Materials Project"}, "values": {"electronic_permittivity": 3.36, "refractive_index": 1.83, "principal_refractive_indices": [1.814, 1.841, 1.843], "birefringence": 0.029, "reflectance_below_the_gap": 0.086, "electronic_polarisability_Å3_per_formula_unit": 5.8, "electronic_permittivity_tensor": [[3.39, 0, -0.01], [0, 3.4, 0], [-0.01, 0, 3.29]], "born_charges_e": [{"site": "Co", "mean": 2.37, "tensor": [[2.62, 0, 0.05], [0, 2.4, 0], [0.04, 0, 2.09]]}, {"site": "B", "mean": 2.47, "tensor": [[2.28, -0.27, -0.02], [-0.31, 2.55, -0.12], [-0.07, -0.09, 2.58]]}, {"site": "O1", "mean": -1.8, "tensor": [[-1.33, -0.42, 0.07], [-0.43, -1.83, 0.27], [0.12, 0.2, -2.23]]}, {"site": "O2", "mean": -1.86, "tensor": [[-2.26, -0.27, -0.08], [-0.23, -1.93, 0.15], [-0.07, 0.11, -1.39]]}]}, "ground_state": {"method": "r²SCAN+U", "program": "dft", "energy_above_hull_meV_per_atom": 47, "magnetic_order": "antiferromagnetic"}, "run_times": {"this_property": ["HSE06 single point (28 atoms, 12 k-points, spin-polarised): 5.3 min on 16 vCPUs (AMD EPYC).", "HSE06 DFPT permittivity and Born charges with their ground state (28 atoms, 12 k-points, spin-polarised): 20 min on 16 vCPUs (AMD EPYC).", "Together these used 6.7 vCPU-hours."]}}